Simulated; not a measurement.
{"property": "formation energy and charge levels of a defect in a 2D semiconductor or insulator", "host": "monolayer HfSe₂ (1T)", "formula": "HfSe2", "defect": "Y on a site of Hf", "symbol": "Y_Hf", "series": ["Atoms on a site of Hf, in monolayer HfSe₂, with what is put in changing", "Monolayers with Y on the site of a cation, with the host changing"], "method": "Plane-wave PAW DFT in our DFT code, on a free-standing monolayer that repeats only in its plane, with no symmetry and no vibrations. r²SCAN+rVV10 made 57 rough relaxations in a cell of 36 sites at one k-point, from different sites, remade bonds, random moves and net spins, and from the lowest neutral shapes among 120 relaxations in a learned potential. The search had no starts from the learned potential PET-MAD. In 3,051 other cases its starts gave a neutral form over 0.1 eV (4% of a typical gap) below the other first starts' in 1.0%, and such a form of another defect in 2.4%. That test covered only neutral states. r²SCAN+rVV10 relaxed the lowest few at each charge in the main cell of 108 sites at Γ, and HSE06, which has no dispersion here, relaxed the lowest few of those, and each charge's shape at the next. r²SCAN+rVV10 also tried HSE06's lowest. rev-vdW-DF2 relaxed only r²SCAN+rVV10's lowest, or failing that HSE06's. Each of these three functionals has its own lattice, which is held. Forces were brought under 0.025 eV/Å. The charges from −2 to +2 were tried. The screened hybrid is a single point on HSE06's structure. It is r²SCAN with a share of exact exchange that follows the sheet's calculated screening, from 8% at short range to 100% at long range. Spin–orbit coupling is only in the values that name it, which are single points with any moment along the normal. Each listed charge's lowest state in the main cell was tested by our DFT code's search for lower electronic states. A charged cell is corrected to a lone defect by our own form of the dielectric-slab correction (after Komsa and others, Phys. Rev. X 4, 031044), with r²SCAN+rVV10's static polarisabilities and the far atoms' potentials.", "lab_check_and_known_error": "This kind missed its lab check for levels, sites and ionisation energies, and passed it for the type of doping. The levels were measured by tunnelling in Mo and W dichalcogenides on substrates, while these sheets are free, and are themselves uncertain by 0.1 to 0.35 eV. With spin–orbit shifts added, HSE06's one-electron levels missed 21 measured depths by 0.30 eV on average (14% of the gap, against a mark of 10%), mostly by being shallower, and ordered 87% of clearly different pairs rightly. Its charge transition levels missed 12 by 0.29 eV (15%), the screened hybrid's by 0.27 (14%), and both ordered only 55% rightly. HSE06 had the measured type of doping in 24 of 26 cases, and the site, shape or spin in 10 of 14, some of them measured on thicker crystals, and two hosts' ionisation energies missed by 3% on average. Before doubtful measurements were set aside those were 25 of 29, 10 of 15 and, for three hosts, 6%. No formation energy was checked against a measurement. In r²SCAN+rVV10, and mostly in Mo and W dichalcogenides, a cell about twice as large moved formation energies and levels by 0.02 eV on average (under 1% of the mean energy or gap), though a shallow carrier's can move by 0.2. In that functional VASP repeated 49 formation energies to 0.02 eV on average (0.7% of their mean size), and 99 levels to under 0.01 eV (0.3% of the gap). In 59 cases from across this kind, a search with three times the starts found an HSE06 state that was over 0.1 eV lower (4% of a typical gap) at 10 of 195 charges, by up to 0.85 eV, though at none in a Mo or W dichalcogenide.", "definitions": "A defect counts as named while its guests stay near their sites and no other atom leaves its own by most of a bond. Other defects of the same atoms, such as swaps, weren't searched in full. Charge transition levels are thermodynamic, between the lowest shapes and spins found at each charge, and include the weakly screened energy of charging a sheet in vacuum. Of the band gaps, only the screened hybrid's and G₀W₀'s have that energy too, so a level just beyond another method's edge (a negative depth) can be inside a free sheet's gap. The screened hybrid's depths can be a few tenths of an eV too large, as its gap is mostly wider than G₀W₀'s and lacks spin–orbit coupling. A substrate or a dielectric would narrow the gap, and make donors and acceptors shallower. A carrier spreads over the cell if its mean weight on the outer half of the atoms is over 60% of that on all. A charge that is only such a carrier isn't counted, and a method that doesn't hold a charge has no value for its levels. A defect that is positive at mid-gap acts as a donor, and one that is negative as an acceptor, while a neutral one may still be a deep trap. There two charges are given where a level lies within 0.1 eV, and a neutral defect's spread carrier counts as given up. The screening length is 2π times the in-plane polarisability. One-electron levels are Kohn–Sham eigenvalues above that method's valence band, aligned by the far atoms with no charge correction. They're among the ten bands on either side of the last filled one, less those that spread over the cell. Without spin or spin–orbit coupling each holds two electrons. HSE06's solid reservoirs have r²SCAN+rVV10's cells, which are scaled to its own minimum unless they hold layers, chains or molecules. In a limit that is rich in one of the host's elements, the monolayer sets the other's, and no further compound is considered. A method in which the monolayer is unstable against its elements has no such limits. Heights count from the bent sheet, and nearest atoms are in Å from the defect's middle, with z along the normal. Moments are Hirshfeld's. A small v is a vacancy.", "notes": ["At the charge +2, r²SCAN+rVV10 didn't hold a further hole at the defect.", "In r²SCAN+rVV10 the level to the charge +1 lies well inside the valence band, and isn't listed.", "At the charge -2, r²SCAN+rVV10 didn't hold a further electron at the defect."], "host_values": {"lattice_constants_Å": {"HSE06": [3.771], "r²SCAN+rVV10": [3.755], "rev-vdW-DF2": [3.75]}, "bonds_in_HSE06_Å": {"Hf–Se": [2.68]}, "band_gap_eV": {"HSE06": 1.36, "screened hybrid": 2.06, "r²SCAN+rVV10": 0.95, "rev-vdW-DF2": 0.57, "r²SCAN+rVV10 with spin–orbit coupling": 0.78, "G₀W₀ from r²SCAN, on HSE06's structure": 2.03}, "valence_band_from_the_vacuum_eV": {"HSE06": -6.14, "screened hybrid": -6.49, "r²SCAN+rVV10": -5.9, "rev-vdW-DF2": -5.69, "r²SCAN+rVV10 with spin–orbit coupling": -5.71}, "static_screening_length_in_r²SCAN+rVV10_Å": 133.8, "formation_energy_eV_per_formula_unit": {"HSE06": -4.65, "r²SCAN+rVV10": -4.4, "rev-vdW-DF2": -3.82}}, "formation_energy_when_neutral_eV": {"caution": "Some of these results are doubtful; see the notes after them.", "from hcp Y and hcp Hf": {"HSE06": 0.0, "r²SCAN+rVV10": -0.28, "rev-vdW-DF2": -0.47}, "on the two limits": "They are lower bounds, since a guest's own compounds with the host's elements may form first, which can raise them by several eV.", "Hf-rich, with Y from hcp Y": {"HSE06": 0.0, "r²SCAN+rVV10": -0.28, "rev-vdW-DF2": -0.47}, "Se-rich, with Y from hcp Y": {"HSE06": -4.65, "r²SCAN+rVV10": -4.69, "rev-vdW-DF2": -4.29}, "notes_on_the_results": {"caution": ["A carrier spreads over the cell, so this value depends on the cell's size. In r²SCAN+rVV10 it moves by +0.26 eV from Γ to the zone's boundary."]}}, "charge_with_the_Fermi_level_at_mid_gap": {"HSE06": "-1", "screened hybrid": "-1", "r²SCAN+rVV10": "-1", "rev-vdW-DF2": "-1"}, "charges_stable_within_the_gap": {"HSE06": [0, -1], "screened hybrid": [0, -1]}, "charge_transition_levels": [{"transition": "(0/-1)", "caution": "Some of these results are doubtful; see the notes after them.", "from_the_vacuum_eV": {"HSE06": -5.92, "screened hybrid": -5.95, "r²SCAN+rVV10": -5.71, "rev-vdW-DF2": -5.51, "r²SCAN+rVV10 with spin–orbit coupling": -5.54}, "above_the_valence_band_eV": {"HSE06": 0.21, "screened hybrid": 0.55, "r²SCAN+rVV10": 0.18, "rev-vdW-DF2": 0.18, "r²SCAN+rVV10 with spin–orbit coupling": 0.18}, "below_the_conduction_band_eV": {"HSE06": 1.15, "screened hybrid": 1.51, "r²SCAN+rVV10": 0.77, "rev-vdW-DF2": 0.38, "r²SCAN+rVV10 with spin–orbit coupling": 0.6}, "notes_on_the_results": {"caution": ["A carrier spreads over the cell, so this is a shallow, band-like level whose depth is mostly set by the cell's size, above all in the screened hybrid. In r²SCAN+rVV10 it moves by -0.23 eV from Γ to the zone's boundary."]}}], "agreement_of_the_methods": "HSE06, r²SCAN+rVV10 and rev-vdW-DF2 disagree on the sign of the formation energy from the elements, and span 0.47 eV, or 100% of the largest. HSE06, screened hybrid, r²SCAN+rVV10 and rev-vdW-DF2 agree on its charge at mid-gap. From the vacuum, the 4 functionals' (0/-1) levels span 0.44 eV, or 32% of HSE06's gap.", "states": [{"charge": 0, "method": "HSE06", "net_spin_μB": 1, "structure": "One Y lies on a site of Hf, with 6 Se at 2.82 Å and 6 Hf at 3.77 Å.", "Bader_charges_e": ["Y +1.93"], "holes_spread_over_the_cell": 1, "one_electron_levels_in_the_gap_eV": {"HSE06": [], "r²SCAN+rVV10 with spin–orbit coupling": []}, "nearest_atoms": ["Y 0.00 0.00 -0.01", "Se 2.01 -1.16 1.59", "Se -2.02 -1.16 1.59", "Se 0.00 2.33 1.58", "Se 2.02 1.16 -1.60", "Se 0.00 -2.33 -1.60", "Se -2.02 1.16 -1.60", "Hf 3.77 0.00 0.00", "Hf -1.89 3.27 -0.01", "Hf 1.88 -3.26 0.00", "Hf -3.77 0.00 -0.01", "Hf 1.88 3.27 -0.01", "Hf -1.89 -3.26 0.00"]}, {"charge": -1, "method": "HSE06", "net_spin_μB": 0, "structure": "One Y lies on a site of Hf, with 6 Se at 2.82 Å and 6 Hf at 3.77 Å.", "Bader_charges_e": ["Y +1.93"], "one_electron_levels_in_the_gap_eV": {"HSE06": [], "r²SCAN+rVV10 with spin–orbit coupling": []}, "charge_correction_eV": 0.44, "nearest_atoms": ["Y 0.00 0.00 0.00", "Se 0.00 2.33 1.59", "Se 2.01 -1.16 1.59", "Se 0.00 -2.33 -1.59", "Se -2.01 1.16 -1.59", "Se 2.01 1.16 -1.59", "Se -2.02 -1.16 1.59", "Hf -1.89 3.26 0.00", "Hf 1.88 3.27 0.00", "Hf 1.88 -3.26 0.00", "Hf -1.89 -3.26 0.00", "Hf 3.77 0.00 0.00", "Hf -3.77 0.00 0.00"]}], "run_times": ["r²SCAN+rVV10 single point in our DFT code (36 atoms): 17 s on 4 vCPUs (AMD EPYC).", "r²SCAN+rVV10 rough relaxations of the search, up to eight in turn, in our DFT code, 16 runs (36 atoms): 38 to 1,343 s each on 4 vCPUs (AMD EPYC, AMD EPYC 9755).", "relaxations with a learned potential, and not DFT (36 atoms): 6 s on one shared H100.", "r²SCAN+rVV10 single point in our DFT code, 4 runs (108 atoms): 53 to 290 s each on 16 vCPUs (AMD EPYC, AMD EPYC 9755).", "r²SCAN+rVV10 relaxation in our DFT code, 8 runs (108 atoms): 165 to 731 s each on 16 vCPUs (AMD EPYC 9755, Intel Xeon 6975P-C).", "HSE06 single point in our DFT code (108 atoms): 14 s on one H200.", "HSE06 relaxation in our DFT code, 3 runs (108 atoms): 16 to 27 s each on one H100.", "HSE06 search for a lower electronic state in our DFT code, 2 runs (108 atoms): 60 to 87 s each on one H100.", "r²SCAN+rVV10 search for a lower electronic state in our DFT code, 2 runs (108 atoms): 472 to 476 s each on 16 vCPUs (Intel Xeon 6975P-C).", "screened hybrid single point in our DFT code (108 atoms): 35 s on one H200.", "screened hybrid single point with a search for a lower electronic state in our DFT code, 2 runs (108 atoms): 66 to 203 s each on one H100.", "rev-vdW-DF2 single point in our DFT code (108 atoms): 38 s on 16 vCPUs (AMD EPYC).", "rev-vdW-DF2 relaxation with a search for a lower electronic state in our DFT code, 2 runs (108 atoms): 100 to 351 s each on 16 vCPUs (AMD EPYC 9755).", "r²SCAN+rVV10 spin–orbit single point in our DFT code (108 atoms): 21 s on one H100.", "r²SCAN+rVV10 spin–orbit single point with a search for a lower electronic state in our DFT code, 2 runs (108 atoms): 27 to 58 s each on one H100."]}